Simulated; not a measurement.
{"series": "Crystals in P4_2/mnm with 4+8 In and 4 X in the primitive cell: Hall coefficients", "what_changes": "the element X, and at times its site or the structure's type", "about": "These values are gathered from the members' own records, and the series may have further members that aren't given here. A pair of members is compared in the methods that have both. The methods disagree on it if two put it in opposite orders, each by more than any stated margin, and it's otherwise too close to tell if one is within that margin. Signs are counted likewise. A percentage is null where the mean size is within the margin. Agreement between methods doesn't show that they're right.", "quantities": [{"quantity": "the mean weak-field Hall coefficient at 295 K, for equal mean free paths, in 1e-10 m³/C", "methods_and_checks": ["Plane-wave PAW DFT, on perfect crystals at zero pressure, some of which may really be disordered, or stable only at another pressure or temperature. The main method is r²SCAN. Every method takes the main one's 0 K lattice. The transport is semiclassical, and the scattering isn't calculated: all states are assumed to have equal paths. The mean is a third of the Hall tensor's trace, and is negative for electrons. Our Hall coefficients missed their lab check, which was fixed beforehand for equal paths. In 15 nonmagnetic compounds at room temperature, two of them silicides and none an aluminide, the main method's differed from the measured ones by a median 59%, with one sign wrong, and 5 of 14 elements' signs were wrong too. For equal times the compounds' differed by 57%, with no sign wrong. With the phonons' own scattering they differed by 39%, with no sign wrong, in the 14 that gave a value. Most of the measurements are of films or were read off figures, and three doubtful ones were left out. Other studies of three of our worst misses, which we looked for only afterwards, differ from those used by up to tenfold and lie nearer to ours, so these figures may overstate our errors up to twofold."], "members": [{"member": "CoIn3 (P4_2/mnm)", "note": "In HSE06 the program warned of a possible lower state, with a gap or unpaired spins, though true metals can get that warning too. None was searched for. The mean Hall coefficient's sign depends on the scattering: r²SCAN's for equal paths is the opposite of that for equal times, and so may be wrong. In r²SCAN its bands' parts of the mean Hall coefficient for equal paths nearly cancel, so unequal scattering could change even its sign.", "r²SCAN": 0.635, "PBEsol": -0.215, "LAK": 2.03, "HSE06": 5.0, "r²SCAN with spin–orbit coupling": 0.772}, {"member": "RhIn3 (P4_2/mnm)", "note": "For a field along at least one axis, the Hall coefficient's sign depends on the scattering. In r²SCAN its bands' parts of the mean Hall coefficient for equal paths nearly cancel, so unequal scattering could change even its sign.", "r²SCAN": -3.37, "PBEsol": -3.37, "LAK": -3.1, "HSE06": -2.21, "r²SCAN with spin–orbit coupling": -3.35}, {"member": "IrIn3 (P4_2/mnm)", "note": "The mean Hall coefficient's sign depends on the scattering: r²SCAN's for equal paths is the opposite of that for equal times, and so may be wrong. In r²SCAN its bands' parts of the mean Hall coefficient for equal paths nearly cancel, so unequal scattering could change even its sign.", "r²SCAN": 2.04, "PBEsol": 2.21, "LAK": 3.0, "HSE06": 3.23, "r²SCAN with spin–orbit coupling": 0.705}], "agreement": {"margin": 0.05, "all methods": {"on_each_member's_sign": {"agree": 2, "disagree": 1}, "on_each_pair's_order": {"agree": 2, "disagree": 1}}, "PBEsol against r²SCAN": {"on_each_member's_sign": {"agree": 2, "disagree": 1}, "on_each_pair's_order": {"agree": 3, "disagree": 0}, "mean_difference": -0.227, "mean_absolute_difference_as_percent_of_the_mean_size": 16.9, "mean_absolute_difference_in_changes_between_members_as_percent_of_their_mean_size": 18.9}, "LAK against r²SCAN": {"on_each_member's_sign": {"agree": 3, "disagree": 0}, "on_each_pair's_order": {"agree": 3, "disagree": 0}, "mean_difference": 0.875, "mean_absolute_difference_as_percent_of_the_mean_size": 43.4, "mean_absolute_difference_in_changes_between_members_as_percent_of_their_mean_size": 20.8}, "HSE06 against r²SCAN": {"on_each_member's_sign": {"agree": 3, "disagree": 0}, "on_each_pair's_order": {"agree": 2, "disagree": 1}, "mean_difference": 2.24, "mean_absolute_difference_as_percent_of_the_mean_size": 111.1, "mean_absolute_difference_in_changes_between_members_as_percent_of_their_mean_size": 59.2}, "r²SCAN with spin–orbit coupling against r²SCAN": {"on_each_member's_sign": {"agree": 3, "disagree": 0}, "on_each_pair's_order": {"agree": 2, "disagree": 1}, "mean_difference": -0.393, "mean_absolute_difference_as_percent_of_the_mean_size": 24.7, "mean_absolute_difference_in_changes_between_members_as_percent_of_their_mean_size": 27.2}}}, {"quantity": "the mean weak-field Hall coefficient at 295 K, for equal relaxation times, in 1e-10 m³/C", "methods_and_checks": ["Plane-wave PAW DFT, on perfect crystals at zero pressure, some of which may really be disordered, or stable only at another pressure or temperature. The main method is r²SCAN. Every method takes the main one's 0 K lattice. The transport is semiclassical, and the scattering isn't calculated: all states are assumed to have equal times. The mean is a third of the Hall tensor's trace, and is negative for electrons. Our Hall coefficients missed their lab check, which was fixed beforehand for equal paths. In 15 nonmagnetic compounds at room temperature, two of them silicides and none an aluminide, the main method's differed from the measured ones by a median 59%, with one sign wrong, and 5 of 14 elements' signs were wrong too. For equal times the compounds' differed by 57%, with no sign wrong. With the phonons' own scattering they differed by 39%, with no sign wrong, in the 14 that gave a value. Most of the measurements are of films or were read off figures, and three doubtful ones were left out. Other studies of three of our worst misses, which we looked for only afterwards, differ from those used by up to tenfold and lie nearer to ours, so these figures may overstate our errors up to twofold."], "members": [{"member": "CoIn3 (P4_2/mnm)", "note": "In HSE06 the program warned of a possible lower state, with a gap or unpaired spins, though true metals can get that warning too. None was searched for. The mean Hall coefficient's sign depends on the scattering: r²SCAN's for equal paths is the opposite of that for equal times, and so may be wrong. In r²SCAN its bands' parts of the mean Hall coefficient for equal paths nearly cancel, so unequal scattering could change even its sign.", "r²SCAN": -4.48, "PBEsol": -4.39, "LAK": -3.77, "HSE06": -1.49, "r²SCAN with spin–orbit coupling": -5.15}, {"member": "RhIn3 (P4_2/mnm)", "note": "For a field along at least one axis, the Hall coefficient's sign depends on the scattering. In r²SCAN its bands' parts of the mean Hall coefficient for equal paths nearly cancel, so unequal scattering could change even its sign.", "r²SCAN": -9.24, "PBEsol": -8.52, "LAK": -9.34, "HSE06": -8.44, "r²SCAN with spin–orbit coupling": -10.2}, {"member": "IrIn3 (P4_2/mnm)", "note": "The mean Hall coefficient's sign depends on the scattering: r²SCAN's for equal paths is the opposite of that for equal times, and so may be wrong. In r²SCAN its bands' parts of the mean Hall coefficient for equal paths nearly cancel, so unequal scattering could change even its sign.", "r²SCAN": -8.39, "PBEsol": -7.8, "LAK": -9.56, "HSE06": -4.98, "r²SCAN with spin–orbit coupling": -10.2}], "agreement": {"margin": 0.05, "all methods": {"on_each_member's_sign": {"agree": 3, "disagree": 0}, "on_each_pair's_order": {"agree": 2, "disagree": 1}}, "PBEsol against r²SCAN": {"on_each_member's_sign": {"agree": 3, "disagree": 0}, "on_each_pair's_order": {"agree": 3, "disagree": 0}, "mean_difference": 0.467, "mean_absolute_difference_as_percent_of_the_mean_size": 6.3, "mean_absolute_difference_in_changes_between_members_as_percent_of_their_mean_size": 13.2}, "LAK against r²SCAN": {"on_each_member's_sign": {"agree": 3, "disagree": 0}, "on_each_pair's_order": {"agree": 2, "disagree": 1}, "mean_difference": -0.187, "mean_absolute_difference_as_percent_of_the_mean_size": 9.0, "mean_absolute_difference_in_changes_between_members_as_percent_of_their_mean_size": 39.5}, "HSE06 against r²SCAN": {"on_each_member's_sign": {"agree": 3, "disagree": 0}, "on_each_pair's_order": {"agree": 3, "disagree": 0}, "mean_difference": 2.4, "mean_absolute_difference_as_percent_of_the_mean_size": 32.6, "mean_absolute_difference_in_changes_between_members_as_percent_of_their_mean_size": 54.8}, "r²SCAN with spin–orbit coupling against r²SCAN": {"on_each_member's_sign": {"agree": 3, "disagree": 0}, "on_each_pair's_order": {"agree": 2, "disagree": 0, "too_close_to_tell": 1}, "mean_difference": -1.15, "mean_absolute_difference_as_percent_of_the_mean_size": 15.6, "mean_absolute_difference_in_changes_between_members_as_percent_of_their_mean_size": 23.9}}}, {"quantity": "the transverse magnetoresistance at 295 K, in 10 T and for a path of 10 nm, in %", "methods_and_checks": ["Plane-wave PAW DFT, on perfect crystals at zero pressure, some of which may really be disordered, or stable only at another pressure or temperature. The main method is r²SCAN. Every method takes the main one's 0 K lattice. The transport is semiclassical, and the scattering isn't calculated: all states are assumed to have equal paths. It's a mean over three axes at right angles, and has no lab check."], "members": [{"member": "CoIn3 (P4_2/mnm)", "note": "In HSE06 the program warned of a possible lower state, with a gap or unpaired spins, though true metals can get that warning too. None was searched for.", "r²SCAN": 2.6, "PBEsol": 2.5, "LAK": 2.6, "HSE06": 2.8, "r²SCAN with spin–orbit coupling": 2.7}, {"member": "RhIn3 (P4_2/mnm)", "r²SCAN": 2.5, "PBEsol": 2.4, "LAK": 2.6, "HSE06": 2.5, "r²SCAN with spin–orbit coupling": 2.6}, {"member": "IrIn3 (P4_2/mnm)", "r²SCAN": 3.1, "PBEsol": 2.9, "LAK": 3.2, "HSE06": 3.1, "r²SCAN with spin–orbit coupling": 3.0}], "agreement": {"margin": 0.01, "all methods": {"on_each_member's_sign": {"agree": 3, "disagree": 0}, "on_each_pair's_order": {"agree": 2, "disagree": 0, "too_close_to_tell": 1}}, "PBEsol against r²SCAN": {"on_each_member's_sign": {"agree": 3, "disagree": 0}, "on_each_pair's_order": {"agree": 3, "disagree": 0}, "mean_difference": -0.133, "mean_absolute_difference_as_percent_of_the_mean_size": 4.9, "mean_absolute_difference_in_changes_between_members_as_percent_of_their_mean_size": 16.7}, "LAK against r²SCAN": {"on_each_member's_sign": {"agree": 3, "disagree": 0}, "on_each_pair's_order": {"agree": 2, "disagree": 0, "too_close_to_tell": 1}, "mean_difference": 0.0667, "mean_absolute_difference_as_percent_of_the_mean_size": 2.4, "mean_absolute_difference_in_changes_between_members_as_percent_of_their_mean_size": 16.7}, "HSE06 against r²SCAN": {"on_each_member's_sign": {"agree": 3, "disagree": 0}, "on_each_pair's_order": {"agree": 3, "disagree": 0}, "mean_difference": 0.0667, "mean_absolute_difference_as_percent_of_the_mean_size": 2.4, "mean_absolute_difference_in_changes_between_members_as_percent_of_their_mean_size": 33.3}, "r²SCAN with spin–orbit coupling against r²SCAN": {"on_each_member's_sign": {"agree": 3, "disagree": 0}, "on_each_pair's_order": {"agree": 3, "disagree": 0}, "mean_difference": 0.0333, "mean_absolute_difference_as_percent_of_the_mean_size": 3.7, "mean_absolute_difference_in_changes_between_members_as_percent_of_their_mean_size": 33.3}}}]}